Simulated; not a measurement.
{"formula": "BaSr2Ga2Si2", "space_group": "Immm", "property": "band gap", "method": {"name": "HSE06, without phonons or spin–orbit coupling", "program": "dft", "known_error": "In our tests HSE06 closed several narrow gaps, of up to 0.3 eV, and an optical one of 0.75 eV. A zero can also be false where the real crystal has a lower symmetry."}, "values": {"band_gap_eV": 0.0}, "structure": {"cell": {"a": 4.208, "b": 4.945, "c": 19.006}, "sites": [["Ba", "2a", 0, 0, 0], ["Sr", "4j", 0.5, 0, 0.1841], ["Ga", "4i", 0, 0, 0.4336], ["Si", "4j", 0.5, 0, 0.361]], "relaxed_in": "r²SCAN", "starting_structure": "a calculated one, made by putting other elements into a structure from the Materials Project or the Crystallography Open Database and relaxing it with the learned potential PET-OMat"}, "ground_state": {"method": "r²SCAN", "program": "dft", "energy_above_hull_meV_per_atom": 5, "band_gap_eV": 0.0, "magnetic_order": "none"}, "run_times": {"this_property": ["HSE06 single point with band energies (7 atoms, 144 k-points, bands at 8 k-points): 23 s on 16 vCPUs (AMD EPYC)."]}}